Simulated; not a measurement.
{"formula": "KAgOsBr6", "space_group": "P312", "property": "relaxed structure and formation energy", "method": {"name": "r²SCAN+rVV10", "program": "dft"}, "notes": ["A learned potential took the relaxation's first steps, and DFT finished it. No distortion of lower symmetry was looked for, except any that an order of spins or orbitals brings, so the crystal may be unstable against one.", "The values with spin–orbit coupling rest on a further run, with no atom moved and the spins started along c. All the others leave it out.", "The hull is built from a list of measured and predicted phases of these elements, in the same method. Most of those were relaxed by a learned potential and then loosely by DFT, which in a few left the potential's cell as it was.", "In our tests the cohesive energies of 22 transition metals missed by 0.4 eV per atom on average, and a compound carries its elements' errors in proportion.", "The formation energy is relative to bcc K, fcc Ag, hcp Os and solid Br₂.", "Our list of phases has no other structure of this formula, so none was compared.", "Its gap is called direct or indirect in the zone of the magnetic cell, which is twice as large as the crystal's primitive cell and folds its bands.", "Without a U, the gap in r²SCAN+rVV10 of a compound with moments on an open d shell can be several times too narrow.", "The magnetic orders were compared without spin–orbit coupling, which is strong on Os, and can change which is lowest.", "r²SCAN+rVV10 can choose the wrong magnetic order, or give one to a crystal that really has none."], "values": {"formation_energy_eV_per_atom": -0.614, "energy_above_hull_meV_per_atom": 65, "cohesive_energy_eV_per_atom": 3.01, "band_gap_eV": 0.19, "gap_is_direct": false, "least_direct_gap_eV": 0.3, "density_g_per_cm3": 4.77, "volume_Å3_per_atom": 31.62, "magnetic_order": "antiferromagnetic", "kind_of_order_is_decided_in_this_method": true, "net_moment_μB_per_formula_unit": 0.0, "formation_energy_with_spin_orbit_eV_per_atom": -0.621, "band_gap_with_spin_orbit_eV": 0.17, "dimensions_of_bonding": 3, "is_polar": false, "nearest_neighbours_Å": {"Os–Br": 2.49, "Ag–Br": 2.83, "K–Br": 3.2}, "neighbours": {"K": "6 Br at 3.20 Å [KBr₆ octahedron, angles 86 to 97°]", "Ag": "6 Br at 2.83 Å [AgBr₆ octahedron, angles 75 to 96°]", "Os": "6 Br at 2.49 Å [OsBr₆ octahedron]", "Br": "1 Os at 2.49 Å, 1 Ag at 2.83 Å (Os–Br–Ag 99°) and 1 K at 3.20 Å"}, "lowest_mixture_of_other_formulas": [{"formula": "K2OsBr6", "space_group": "I4/mmm", "share_of_atoms": 0.5, "formation_energy_eV_per_atom": -1.044, "structure_is_from": "the Materials Project"}, {"formula": "OsBr4", "space_group": "Cmmm", "share_of_atoms": 0.278, "formation_energy_eV_per_atom": -0.218, "structure_is_by_analogy": true}, {"formula": "AgBr", "space_group": "Fm-3m", "share_of_atoms": 0.222, "formation_energy_eV_per_atom": -0.436, "structure_is_from": "the Materials Project"}], "energy_above_that_mixture_meV_per_atom": 65}, "structure": {"cell": {"a": 7.018, "c": 6.672}, "sites": [["K", "1a", 0, 0, 0], ["Ag", "1d", "1/3", "2/3", 0.5], ["Os", "1f", "2/3", "1/3", 0.5], ["Br", "6l", 0.3852, 0.0368, 0.7161]], "relaxed_in": "r²SCAN+rVV10", "before_relaxation": {"source": "a calculated one from the Alexandria database", "space_group": "P312", "cell": {"a": 7.142, "c": 6.987}, "sites": [["K", "1a", 0, 0, 0], ["Ag", "1d", "1/3", "2/3", 0.5], ["Os", "1f", "2/3", "1/3", 0.5], ["Br", "6l", 0.3876, 0.0391, 0.7063]]}}, "notes_on_the_results": {"notes": ["Through its 6 Br, Ag shares edges with 3 Os. Through its 6 Br, Os shares edges with 3 Ag. That count leaves out K.", "A distortion to a lower symmetry strains the crystal by up to 1.7% and shifts atoms by up to 0.08 Å, which is averaged out in the structure that is given. Before that averaging, Os has 6 Br (2 at 2.47, 2 at 2.49 and 2 at 2.51 Å).", "Spin–orbit coupling changes the gap by at most a third, and on average narrows the direct gaps by under a third of the least one, so the bands are taken not to be inverted by it."], "on_the_method": {"known_error": "On compounds with a large volume per atom in our tests, it missed measured formation enthalpies by 0.06 eV per atom and volumes by 1.7% on average. Its competing phases and elements may have used any of our builds. Put on one zero, their energies agreed within 0.13 meV per atom in nine of ten, but about one magnetic run in fifty ended in another state."}}, "run_times": {"relaxation_and_ground_state": ["The learned potential PET-MAD, first guess at the structure, which DFT may not use (9 atoms): 8 s on 4 vCPUs (Intel Xeon).", "r²SCAN+rVV10 single point, 6 runs (9 atoms): from 11 s (5×5×5 k-mesh, light settings) to 27 s (150 k-points, spin-polarised, light settings) on 4 vCPUs (Intel Xeon), summing to 2.0 min.", "r²SCAN+rVV10 single point, 24 runs (spin-polarised): from 7 s (9 atoms, 180 k-points, light settings) to 2.0 min (36 atoms, 48 k-points, light settings) on 16 vCPUs, summing to 9.9 min.", "r²SCAN+rVV10 relaxation, 4 runs (spin-polarised): from 20 s (18 atoms, 32 k-points, 4 steps) to 53 s (9 atoms, 128 k-points, 9 steps) on 16 vCPUs (Intel Xeon), summing to 2.1 min.", "r²SCAN+rVV10 single point with band energies, 3 runs (18 atoms, spin-polarised): from 17 s (24 k-points, bands at 12 k-points) to 82 s (75 k-points, bands at 99 k-points) on 16 vCPUs (Intel Xeon), summing to 2.3 min.", "r²SCAN+rVV10+SOC single point with band energies, 2 runs (18 atoms, 24 k-points): 62 s (bands at 12 k-points) and 76 s (with a search for the band edges over many further k-points) on 16 vCPUs (Intel Xeon).", "Together these used 4.5 vCPU-hours."]}}